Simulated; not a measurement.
{"formula": "RbCuMgSe2", "space_group": "Cmme", "property": "band gap under pressure", "method": {"name": "r²SCAN+rVV10, from cells of slightly less and more volume with the shape and atoms relaxed, at 0 K", "program": "dft", "known_error": "In our tests of r²SCAN on nine mostly stiff crystals without moments, the gap's dE/d ln V was on average 1.0 eV from the measured one and its dE/dP 7 meV per GPa, though a soft crystal's error per GPa can be many times that."}, "notes": ["The remaining notes are on the crystal's structure and ground state.", "r²SCAN+rVV10 puts Cu's and Ag's filled d levels too high, so such a compound's gap is typically 0.6 to 1.1 eV too narrow, and can close."], "values": {"gap_slope_with_pressure_meV_per_GPa": -85.6, "gap_slope_with_log_volume_eV": 2.15, "least_direct_gap_slope_with_log_volume_eV": 2.03, "hydrostatic_bulk_modulus_GPa": 25.1}, "structure": {"cell": {"a": 6.329, "b": 14.227, "c": 5.861}, "sites": [["Rb", "4g", 0, 0.25, 0.2308], ["Cu", "4c", 0, 0, 0], ["Mg", "4b", 0.25, 0, 0.5], ["Se", "8m", 0, 0.1109, 0.7241]], "relaxed_in": "r²SCAN+rVV10", "starting_structure": "a calculated one from the Alexandria database"}, "ground_state": {"method": "r²SCAN+rVV10", "program": "dft", "energy_above_hull_meV_per_atom": 39, "band_gap_eV": 2.4, "magnetic_order": "none"}, "notes_on_the_results": {"notes": ["With 2% less and more volume (steps of 0.02 in ln V), and the shape and atoms relaxed, the pressure changes by +0.53 and −0.48 GPa, which is a bulk modulus of 25.1 GPa. Each 1% of volume changes a by 0.44%, b by 0.33% and c by 0.23%.", "The r²SCAN+rVV10 gap changes by −43 meV when squeezed and by +43 meV when stretched, so dE/d ln V is 2.15 eV and dE/dP is −85.6 meV per GPa.", "The least direct gap changes by −41 meV when squeezed and by +40 meV when stretched, so its dE/d ln V is 2.03 eV and its dE/dP is −80.9 meV per GPa."]}, "run_times": {"this_property": ["r²SCAN+rVV10 relaxation in a fixed cell, 6 runs (10 atoms, 160 k-points): from 7 s (1 step) to 25 s (4 steps) on 16 vCPUs (Intel Xeon), summing to 82 s.", "r²SCAN+rVV10 single point with band energies, 3 runs (10 atoms, 36 k-points, bands at 47 k-points): 18 to 23 s each on 4 vCPUs (Intel Xeon), summing to 61 s.", "Together these used 26 vCPU-minutes."]}}